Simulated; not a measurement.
{"film": "borophosphosilicate glass with three B and two P to 14 Si", "gas": "NH₃", "bond": "B–O", "reaction": "B–O + NH₃ → B–NH₂ + H–O", "method": "Plane-wave PAW DFT in VASP 6.6.1, at Γ, in fixed periodic cells with one molecule and no spin. The learned potential PET-MAD, with D3(BJ), proposed paths from each bond's roomiest sides, chose the bonds that DFT repeats, and chose the optimiser's steps. r²SCAN+rVV10 converged every minimum and saddle on its own forces at 400 eV, and relaxed down both sides of each saddle. Vibrations, and the energies that an outcome or a doubt quotes, are also at those settings. The other energies are single points at those structures, at 600 eV and with harder PAW datasets for most non-metals, in r²SCAN+rVV10, r²SCAN, rev-vdW-DF2 and PBE0-D3(BJ), of which the last three may prefer other structures. The top and the products were also tried as a triplet and with opposed spins, in r²SCAN+rVV10.", "cells": "The film is modelled by 5 periodic cells, with no surface, which were chosen from 12 for a low energy and a wide gap. Each was built from chosen groups, with no dangling bond, by Wooten, Winer and Weaire's bond switching on our own rough springs, at a chosen 2.18 g/cm³, so its chemistry is assumed, and a deposited film has more defects. The learned potential PET-MAD-S 1.6 then relaxed each, with or without a brief anneal, and kept whichever of 40 or more local disturbances lowered it, and r²SCAN+rVV10 relaxed it to zero stress. This record uses 3 of them, with their atoms relaxed again in VASP.", "atoms_in_a_cell": {"Si": 28, "B": 6, "P": 4, "O": 75}, "check_against_measurements": "These reactions missed our check against the literature, which is thin, and covers only H₂O and H₂ at Si–O, Ge–O, Si–Si and Si–N. With zero-point energies, r²SCAN+rVV10's lowest energies of reaction were 0.5 to 1.6 eV under four measured enthalpies, in silica, a sodium silicate and amorphous silicon, with one sign right. That mean error of 1.1 eV, or 530% of their size, misses both our first mark of 35% and the looser 0.3 eV that replaced it. Looking afterwards, we found each measured value between our lowest and typical ones, so these quickly made cells' most strained bonds are probably weaker than those that such measurements see. Only two of three measured orders were right, as H₂ came out harder to free from silicon than from its nitride. Two barriers met their mark of 25% on average, which says little: H₂'s release from silicon was 36% too high, and SiO₂'s typical barrier for H₂O matched a value that a model only extrapolates from the growth of cracks.", "known_errors": "In 14 such reactions of small molecules, all four functionals put the top too low against CCSD(T), by 0.16 to 0.23 eV on average (12 to 18%). So their agreement doesn't bound the error, and a rate may be 10³ to 10⁴ times too high at 25 °C, though tunnelling would raise the true one. Their energies of reaction were 0.03 to 0.05 eV off (4 to 8%). At 26 bonds in films, none of them a sulphide or selenide, our second DFT code agreed in r²SCAN+rVV10 to about 0.01 eV (1 to 2%). So did a 2×2×2 mesh, but for In₂O₃ and silicon's Si–Si, where it was 0.05 to 0.08 eV higher (3 to 13%). The search can miss the molecule's lowest pose near a bond, which leaves a barrier too low. The rest is by the learned potential. In a cell twice as wide, tops moved by 0.05 eV on average (3%) and products by 0.08 eV (13%), mostly down. The choice of random bonds leaves a typical value unsure by about 0.2 eV (11% of a top, and 27% of an energy of reaction), and a lowest value depends on these cells' few most strained bonds. In eight cases of silicon's compounds with no metal, a search with twice the effort moved no lowest or median top or energy of reaction by over 0.07 eV (7% of their mean size).", "definitions": "The molecule H–Y splits across one of the film's bonds M–X, to give M–Y and X–H. Here M is B, X is O, and Y is the molecule's N. Energies over the free gas include the strain of making room in a cell of fixed volume, which a surface would spare, and which can outweigh the bonds' own energies in a dense film or for a large molecule. The molecule reacts alone, inside the film. A second molecule, a surface, a charge or a radical can lower the barrier greatly. Other reactions, as where H goes to an atom that isn't bonded to M, weren't searched, and may be easier or end lower. These products too may lie lower once they have moved further apart. The top is the path's highest saddle, and the barrier counts from the lowest minimum found before it, which is usually the intact molecule near the bond or bound to M. Its way through the film to that minimum isn't included, and may be the slower step. The potential also proposed other forms of the molecule and of the products near the path's two ends, and the ways between those and the path weren't followed. The energy of reaction is that of the products' lowest form found. Where the film relaxed lower once the gas was taken away, energies count from that. Rates are for one bond, by harmonic transition-state theory, with no tunnelling or back reaction. Only the molecule, M, X and X's own H vibrate, none more softly than 60 cm⁻¹. A prefactor goes with the barrier as given, and so holds the zero-point term. The rate at 1 bar is the rate once there times the chance that a molecule is there, in equilibrium with an ideal gas, and free energies have each gas at 1 bar. The film needn't last at these temperatures.", "search": "The cells have 54 such bonds. The potential searched 24 at random, and 24 more whose tops or products were their cell's lowest in a quicker look at the rest. At the random ones it found a saddle at 24. Those counts aren't DFT's.", "summary_eV": {"the lowest top over the free gas": {"r²SCAN+rVV10": 0.05, "r²SCAN": 0.31, "rev-vdW-DF2": 0.1, "PBE0-D3(BJ)": 0.12}, "the barrier at the bond with the lowest top": {"r²SCAN+rVV10": 1.01, "r²SCAN": 1.0, "rev-vdW-DF2": 1.03, "PBE0-D3(BJ)": 1.01}, "the lowest energy of reaction": {"r²SCAN+rVV10": -0.76, "r²SCAN": -0.52, "rev-vdW-DF2": -0.68, "PBE0-D3(BJ)": -0.75}, "a typical top over the free gas": {"r²SCAN+rVV10": 0.95, "r²SCAN": 1.2, "rev-vdW-DF2": 0.96, "PBE0-D3(BJ)": 0.98, "note": "It's over 3 bonds."}, "a typical barrier": {"r²SCAN+rVV10": 1.75, "r²SCAN": 1.74, "rev-vdW-DF2": 1.71, "PBE0-D3(BJ)": 1.76, "note": "It's over 3 bonds."}, "a typical energy of reaction": {"r²SCAN+rVV10": 0.1, "r²SCAN": 0.35, "rev-vdW-DF2": 0.2, "PBE0-D3(BJ)": 0.14, "note": "It's over 3 bonds."}}, "methods_agree_on": {"the sign of the lowest energy of reaction": true, "the sign of a typical energy of reaction": true, "the order of the bonds' tops": true, "the order of their energies of reaction": false}, "bonds": [{"cell": 1, "atoms_M_and_X": [31, 52], "chosen_for": "low products", "outcome": "The path has one saddle. The products' lowest form is 0.32 eV under the path's own end.", "over_the_free_gas_and_the_bare_film_eV": {"before the top": {"r²SCAN+rVV10": -0.95, "r²SCAN": -0.69, "rev-vdW-DF2": -0.93, "PBE0-D3(BJ)": -0.89}, "top": {"r²SCAN+rVV10": 0.59, "r²SCAN": 0.86, "rev-vdW-DF2": 0.6, "PBE0-D3(BJ)": 0.72}, "products": {"r²SCAN+rVV10": -0.76, "r²SCAN": -0.52, "rev-vdW-DF2": -0.68, "PBE0-D3(BJ)": -0.75}}, "barrier_eV": {"r²SCAN+rVV10": 1.55, "r²SCAN": 1.55, "rev-vdW-DF2": 1.53, "PBE0-D3(BJ)": 1.6}, "r²SCAN+rVV10": {"zero-point_energies_to_add_eV": {"before the top": 0.16, "top": 0.03, "products": 0.1}, "top's_imaginary_wavenumber_with_the_rest_of_the_film_held_per_cm": 757, "bare_film": {"M's_neighbours_Å": "O 1.36, O 1.37, O 1.38", "X's_neighbours_Å": "B 1.36, Si 1.61", "angles_at_X_from_M_degrees": [149], "distances_Å": {"M–X": 1.36}, "Bader_charges": {"M": 2.44, "X": -1.63}, "gap_at_Γ_eV": {"r²SCAN+rVV10": 5.78, "PBE0-D3(BJ)": 7.81}}, "before the top": {"distances_Å": {"M–X": 1.43, "M–Y": 1.66, "Y–H": 1.02, "X–H": 2.8}, "Bader_charges": {"M": 2.43, "X": -1.63, "Y": -1.37, "H": 0.47}, "Y's_neighbours_Å": "H 1.02, H 1.02, H 1.03, B 1.66", "gap_at_Γ_eV": {"r²SCAN+rVV10": 5.57, "PBE0-D3(BJ)": 7.58}}, "top": {"distances_Å": {"M–X": 2.14, "M–Y": 1.53, "Y–H": 1.17, "X–H": 1.36}, "Bader_charges": {"M": 2.39, "X": -1.51, "Y": -1.52, "H": 0.58}, "gap_at_Γ_eV": {"r²SCAN+rVV10": 5.52, "PBE0-D3(BJ)": 7.53}}, "products": {"distances_Å": {"M–X": 3.24, "M–Y": 1.39, "Y–H": 3.98, "X–H": 0.98}, "Bader_charges": {"M": 2.37, "X": -1.48, "Y": -1.65, "H": 0.67}, "Y's_neighbours_Å": "H 1.01, H 1.01, B 1.39", "other_bonds_changed": {"made": {"B–O": 1}}, "gap_at_Γ_eV": {"r²SCAN+rVV10": 5.72, "PBE0-D3(BJ)": 7.62}}, "atoms_about_M_at_the_top_Å": "B(M) 0.00 0.00 0.00; O -0.72 0.40 -1.08; O 1.37 -0.05 -0.01; N(Y) -0.74 -0.79 1.07; H(H) -0.95 0.25 1.55; O(X) -0.51 1.53 1.40; H -0.17 -1.36 1.69; H -1.57 -1.32 0.78; P 2.41 -1.23 0.00; Si -2.32 0.33 -1.35; O -3.09 1.04 -0.14; Si -0.79 3.08 1.64; O 0.43 -0.19 3.69; O -0.31 4.02 0.33; B -0.87 0.08 4.02; O -1.81 -0.90 3.99; O -2.34 3.44 1.83; O -0.04 3.74 2.90", "rates": {"25 °C": {"log10_prefactor_per_s": 15.0, "log10_rate_once_there_per_s": -11.2, "log10_rate_at_1_bar_per_s": -11.2, "its_range_over_the_methods": [-12.1, -10.8], "free_energy_of_reaction_eV": -0.23}, "400 °C": {"log10_prefactor_per_s": 14.0, "log10_rate_once_there_per_s": 2.4, "log10_rate_at_1_bar_per_s": 0.1, "its_range_over_the_methods": [-1.9, 0.1], "free_energy_of_reaction_eV": 0.34}, "900 °C": {"log10_prefactor_per_s": 13.7, "log10_rate_once_there_per_s": 7.0, "log10_rate_at_1_bar_per_s": 2.2, "its_range_over_the_methods": [1.1, 2.2], "free_energy_of_reaction_eV": 1.05}}}}, {"cell": 1, "atoms_M_and_X": [31, 80], "chosen_for": "a low top", "outcome": "The path has one saddle. The barrier counts from another minimum of the molecule's, which lies 0.34 eV under the path's start.", "over_the_free_gas_and_the_bare_film_eV": {"before the top": {"r²SCAN+rVV10": -0.95, "r²SCAN": -0.69, "rev-vdW-DF2": -0.93, "PBE0-D3(BJ)": -0.89}, "top": {"r²SCAN+rVV10": 0.05, "r²SCAN": 0.31, "rev-vdW-DF2": 0.1, "PBE0-D3(BJ)": 0.12}, "products": {"r²SCAN+rVV10": -0.13, "r²SCAN": 0.13, "rev-vdW-DF2": 0.02, "PBE0-D3(BJ)": -0.08}}, "barrier_eV": {"r²SCAN+rVV10": 1.01, "r²SCAN": 1.0, "rev-vdW-DF2": 1.03, "PBE0-D3(BJ)": 1.01}, "r²SCAN+rVV10": {"zero-point_energies_to_add_eV": {"before the top": 0.16, "top": 0.14, "products": 0.1}, "top's_imaginary_wavenumber_with_the_rest_of_the_film_held_per_cm": 141, "bare_film": {"M's_neighbours_Å": "O 1.36, O 1.37, O 1.38", "X's_neighbours_Å": "B 1.38, P 1.58", "angles_at_X_from_M_degrees": [140], "distances_Å": {"M–X": 1.38}, "Bader_charges": {"M": 2.44, "X": -1.59}, "gap_at_Γ_eV": {"r²SCAN+rVV10": 5.78, "PBE0-D3(BJ)": 7.81}}, "before the top": {"distances_Å": {"M–X": 1.46, "M–Y": 1.66, "Y–H": 1.02, "X–H": 3.37}, "Bader_charges": {"M": 2.43, "X": -1.58, "Y": -1.37, "H": 0.47}, "Y's_neighbours_Å": "H 1.02, H 1.02, H 1.03, B 1.66", "gap_at_Γ_eV": {"r²SCAN+rVV10": 5.56, "PBE0-D3(BJ)": 7.58}}, "top": {"distances_Å": {"M–X": 2.51, "M–Y": 1.56, "Y–H": 1.04, "X–H": 1.78}, "Bader_charges": {"M": 2.4, "X": -1.51, "Y": -1.47, "H": 0.55}, "other_bonds_changed": {"made": {"B–O": 1}}, "gap_at_Γ_eV": {"r²SCAN+rVV10": 5.68, "PBE0-D3(BJ)": 7.71}}, "products": {"distances_Å": {"M–X": 3.04, "M–Y": 1.41, "Y–H": 3.49, "X–H": 0.98}, "Bader_charges": {"M": 2.38, "X": -1.46, "Y": -1.65, "H": 0.71}, "Y's_neighbours_Å": "H 1.01, H 1.01, B 1.41", "other_bonds_changed": {"made": {"B–O": 1}}, "gap_at_Γ_eV": {"r²SCAN+rVV10": 5.8, "PBE0-D3(BJ)": 7.72}}, "atoms_about_M_at_the_top_Å": "B(M) 0.00 0.00 0.00; O 0.21 0.97 0.90; O -0.16 0.13 -1.34; N(Y) -0.38 -1.40 0.57; H(H) 0.55 -1.83 0.78; H -0.81 -2.00 -0.14; H -0.99 -1.39 1.39; O(X) 1.97 -1.53 -0.24; Si -1.67 -0.18 -1.89; O -2.55 0.52 -0.74; Si -0.09 2.56 1.16; O -1.95 -1.77 -1.95; O 1.11 -0.85 3.11; P 3.27 -2.18 -0.51; O 4.35 -1.13 -0.98; O 3.85 -2.78 0.82; O 0.15 -3.86 2.89; O 3.24 -3.28 -1.56", "rates": {"25 °C": {"log10_prefactor_per_s": 13.1, "log10_rate_once_there_per_s": -4.0, "log10_rate_at_1_bar_per_s": -4.0, "its_range_over_the_methods": [-4.4, -3.9], "free_energy_of_reaction_eV": 0.43}, "400 °C": {"log10_prefactor_per_s": 13.0, "log10_rate_once_there_per_s": 5.5, "log10_rate_at_1_bar_per_s": 3.2, "its_range_over_the_methods": [1.2, 3.2], "free_energy_of_reaction_eV": 1.04}, "900 °C": {"log10_prefactor_per_s": 13.0, "log10_rate_once_there_per_s": 8.6, "log10_rate_at_1_bar_per_s": 3.8, "its_range_over_the_methods": [2.7, 3.8], "free_energy_of_reaction_eV": 1.8}}}}, {"cell": 2, "atoms_M_and_X": [30, 59], "chosen_for": "being typical", "outcome": "The path has one saddle. The barrier counts from another minimum of the molecule's, which lies 0.09 eV under the path's start. That minimum was found close by in another search, which may not be among these runs. The molecule rests on another atom than M, and the barrier includes its move from there, where it may split more easily. The products' lowest form is 0.15 eV under the path's own end.", "over_the_free_gas_and_the_bare_film_eV": {"before the top": {"r²SCAN+rVV10": -0.8, "r²SCAN": -0.53, "rev-vdW-DF2": -0.74, "PBE0-D3(BJ)": -0.76}, "top": {"r²SCAN+rVV10": 0.91, "r²SCAN": 1.18, "rev-vdW-DF2": 0.95, "PBE0-D3(BJ)": 0.97}, "products": {"r²SCAN+rVV10": 0.2, "r²SCAN": 0.47, "rev-vdW-DF2": 0.33, "PBE0-D3(BJ)": 0.27}}, "barrier_eV": {"r²SCAN+rVV10": 1.71, "r²SCAN": 1.7, "rev-vdW-DF2": 1.69, "PBE0-D3(BJ)": 1.74}, "r²SCAN+rVV10": {"zero-point_energies_to_add_eV": {"before the top": 0.18, "top": 0.01, "products": 0.1}, "top's_imaginary_wavenumber_with_the_rest_of_the_film_held_per_cm": 834, "bare_film": {"M's_neighbours_Å": "O 1.35, O 1.35, O 1.37", "X's_neighbours_Å": "B 1.37, Si 1.60", "angles_at_X_from_M_degrees": [138], "distances_Å": {"M–X": 1.37}, "Bader_charges": {"M": 2.44, "X": -1.64}, "gap_at_Γ_eV": {"r²SCAN+rVV10": 5.71, "PBE0-D3(BJ)": 7.73}}, "before the top": {"distances_Å": {"M–X": 1.37, "M–Y": 3.29, "Y–H": 1.02, "X–H": 4.89}, "Bader_charges": {"M": 2.43, "X": -1.64, "Y": -1.33, "H": 0.47}, "Y's_neighbours_Å": "H 1.02, H 1.02, H 1.03, B 1.67", "other_bonds_changed": {"made": {"B–N(Y)": 1}}, "gap_at_Γ_eV": {"r²SCAN+rVV10": 5.56, "PBE0-D3(BJ)": 7.58}}, "top": {"distances_Å": {"M–X": 2.17, "M–Y": 1.53, "Y–H": 1.19, "X–H": 1.3}, "Bader_charges": {"M": 2.4, "X": -1.52, "Y": -1.54, "H": 0.59}, "gap_at_Γ_eV": {"r²SCAN+rVV10": 5.65, "PBE0-D3(BJ)": 7.67}}, "products": {"distances_Å": {"M–X": 2.56, "M–Y": 1.42, "Y–H": 3.37, "X–H": 0.97}, "Bader_charges": {"M": 2.39, "X": -1.47, "Y": -1.64, "H": 0.66}, "Y's_neighbours_Å": "H 1.01, H 1.01, B 1.42", "gap_at_Γ_eV": {"r²SCAN+rVV10": 5.25, "PBE0-D3(BJ)": 7.15}}, "atoms_about_M_at_the_top_Å": "B(M) 0.00 0.00 0.00; O 0.03 1.30 -0.34; O -0.49 -0.44 1.18; N(Y) 0.75 -0.97 -0.92; H(H) -0.32 -1.06 -1.45; O(X) -1.58 -0.80 -1.26; H 1.49 -0.59 -1.49; H 1.00 -1.89 -0.56; Si -0.93 -1.90 1.68; Si 0.36 2.45 -1.42; O 0.16 -3.02 1.17; Si -2.93 -0.02 -1.46; O -2.40 -2.26 1.10; O -2.74 1.42 -2.17; O -3.83 0.24 -0.15; O 0.65 -1.49 -3.85; O -2.09 -1.23 -3.98; O -3.95 -0.93 -2.38", "rates": {"25 °C": {"log10_prefactor_per_s": 15.5, "log10_rate_once_there_per_s": -13.3, "log10_rate_at_1_bar_per_s": -13.3, "its_range_over_the_methods": [-15.1, -13.1], "free_energy_of_reaction_eV": 0.75}, "400 °C": {"log10_prefactor_per_s": 14.2, "log10_rate_once_there_per_s": 1.4, "log10_rate_at_1_bar_per_s": -2.1, "its_range_over_the_methods": [-4.1, -2.1], "free_energy_of_reaction_eV": 1.34}, "900 °C": {"log10_prefactor_per_s": 13.9, "log10_rate_once_there_per_s": 6.5, "log10_rate_at_1_bar_per_s": 1.0, "its_range_over_the_methods": [-0.2, 1.0], "free_energy_of_reaction_eV": 2.08}}}}, {"cell": 2, "atoms_M_and_X": [30, 66], "chosen_for": "being typical", "outcome": "The path has one saddle. The barrier counts from another minimum of the molecule's, which lies 0.09 eV under the path's start. The molecule rests on another atom than M, and the barrier includes its move from there, where it may split more easily.", "over_the_free_gas_and_the_bare_film_eV": {"before the top": {"r²SCAN+rVV10": -0.8, "r²SCAN": -0.53, "rev-vdW-DF2": -0.74, "PBE0-D3(BJ)": -0.76}, "top": {"r²SCAN+rVV10": 0.97, "r²SCAN": 1.23, "rev-vdW-DF2": 1.01, "PBE0-D3(BJ)": 1.03}, "products": {"r²SCAN+rVV10": 0.14, "r²SCAN": 0.39, "rev-vdW-DF2": 0.27, "PBE0-D3(BJ)": 0.17}}, "barrier_eV": {"r²SCAN+rVV10": 1.76, "r²SCAN": 1.76, "rev-vdW-DF2": 1.75, "PBE0-D3(BJ)": 1.79}, "r²SCAN+rVV10": {"zero-point_energies_to_add_eV": {"before the top": 0.18, "top": -0.01, "products": 0.08}, "top's_imaginary_wavenumber_with_the_rest_of_the_film_held_per_cm": 693, "bare_film": {"M's_neighbours_Å": "O 1.35, O 1.35, O 1.37", "X's_neighbours_Å": "B 1.35, Si 1.61", "angles_at_X_from_M_degrees": [149], "distances_Å": {"M–X": 1.35}, "Bader_charges": {"M": 2.44, "X": -1.63}, "gap_at_Γ_eV": {"r²SCAN+rVV10": 5.71, "PBE0-D3(BJ)": 7.73}}, "before the top": {"distances_Å": {"M–X": 1.36, "M–Y": 3.29, "Y–H": 1.02, "X–H": 3.87}, "Bader_charges": {"M": 2.43, "X": -1.63, "Y": -1.33, "H": 0.47}, "Y's_neighbours_Å": "H 1.02, H 1.02, H 1.03, B 1.67", "other_bonds_changed": {"made": {"B–N(Y)": 1}}, "gap_at_Γ_eV": {"r²SCAN+rVV10": 5.56, "PBE0-D3(BJ)": 7.58}}, "top": {"distances_Å": {"M–X": 1.78, "M–Y": 1.53, "Y–H": 1.42, "X–H": 1.11}, "Bader_charges": {"M": 2.4, "X": -1.5, "Y": -1.51, "H": 0.61}, "gap_at_Γ_eV": {"r²SCAN+rVV10": 5.71, "PBE0-D3(BJ)": 7.68}}, "products": {"distances_Å": {"M–X": 2.2, "M–Y": 1.41, "Y–H": 3.48, "X–H": 0.98}, "Bader_charges": {"M": 2.39, "X": -1.5, "Y": -1.65, "H": 0.71}, "Y's_neighbours_Å": "H 1.01, H 1.01, B 1.41", "gap_at_Γ_eV": {"r²SCAN+rVV10": 5.11, "PBE0-D3(BJ)": 7.01}}, "atoms_about_M_at_the_top_Å": "B(M) 0.00 0.00 0.00; O -0.20 0.04 1.37; O -1.13 -0.14 -0.81; N(Y) 1.27 -0.69 -0.50; H(H) 1.40 0.70 -0.81; O(X) 0.76 1.54 -0.46; H 1.96 -0.90 0.21; H 1.20 -1.45 -1.16; Si -0.63 -1.30 2.15; Si -2.48 0.72 -0.98; Si 0.89 3.02 -1.12; O 1.04 -0.82 -3.39; O -0.17 3.24 -2.34; O 0.63 4.15 -0.01; O 2.39 3.09 -1.74; O 4.05 1.30 -0.64; O 2.98 0.85 -3.00; Si 3.56 1.99 -2.02", "rates": {"25 °C": {"log10_prefactor_per_s": 15.7, "log10_rate_once_there_per_s": -14.0, "log10_rate_at_1_bar_per_s": -14.0, "its_range_over_the_methods": [-15.9, -13.9], "free_energy_of_reaction_eV": 0.66}, "400 °C": {"log10_prefactor_per_s": 14.3, "log10_rate_once_there_per_s": 1.1, "log10_rate_at_1_bar_per_s": -2.5, "its_range_over_the_methods": [-4.5, -2.5], "free_energy_of_reaction_eV": 1.25}, "900 °C": {"log10_prefactor_per_s": 13.9, "log10_rate_once_there_per_s": 6.3, "log10_rate_at_1_bar_per_s": 0.7, "its_range_over_the_methods": [-0.4, 0.7], "free_energy_of_reaction_eV": 1.98}}}}, {"cell": 2, "atoms_M_and_X": [31, 81], "chosen_for": "being typical", "outcome": "The path has one saddle. The products' lowest form is 0.09 eV under the path's own end.", "over_the_free_gas_and_the_bare_film_eV": {"before the top": {"r²SCAN+rVV10": -0.8, "r²SCAN": -0.56, "rev-vdW-DF2": -0.74, "PBE0-D3(BJ)": -0.82}, "top": {"r²SCAN+rVV10": 0.97, "r²SCAN": 1.2, "rev-vdW-DF2": 0.93, "PBE0-D3(BJ)": 0.95}, "products": {"r²SCAN+rVV10": -0.02, "r²SCAN": 0.19, "rev-vdW-DF2": 0.01, "PBE0-D3(BJ)": 0.0}}, "barrier_eV": {"r²SCAN+rVV10": 1.77, "r²SCAN": 1.76, "rev-vdW-DF2": 1.67, "PBE0-D3(BJ)": 1.77}, "r²SCAN+rVV10": {"zero-point_energies_to_add_eV": {"before the top": 0.15, "top": -0.02, "products": 0.09}, "top's_imaginary_wavenumber_with_the_rest_of_the_film_held_per_cm": 1002, "bare_film": {"M's_neighbours_Å": "O 1.35, O 1.36, O 1.36", "X's_neighbours_Å": "B 1.36, Si 1.62", "angles_at_X_from_M_degrees": [127], "distances_Å": {"M–X": 1.36}, "Bader_charges": {"M": 2.42, "X": -1.62}, "gap_at_Γ_eV": {"r²SCAN+rVV10": 5.71, "PBE0-D3(BJ)": 7.73}}, "before the top": {"distances_Å": {"M–X": 1.43, "M–Y": 1.68, "Y–H": 1.03, "X–H": 2.61}, "Bader_charges": {"M": 2.43, "X": -1.63, "Y": -1.34, "H": 0.49}, "Y's_neighbours_Å": "H 1.02, H 1.02, H 1.03, B 1.68", "gap_at_Γ_eV": {"r²SCAN+rVV10": 5.72, "PBE0-D3(BJ)": 7.75}}, "top": {"distances_Å": {"M–X": 1.65, "M–Y": 1.55, "Y–H": 1.46, "X–H": 1.12}, "Bader_charges": {"M": 2.41, "X": -1.52, "Y": -1.52, "H": 0.62}, "gap_at_Γ_eV": {"r²SCAN+rVV10": 5.37, "PBE0-D3(BJ)": 7.3}}, "products": {"distances_Å": {"M–X": 3.2, "M–Y": 1.39, "Y–H": 3.69, "X–H": 0.97}, "Bader_charges": {"M": 2.38, "X": -1.48, "Y": -1.61, "H": 0.66}, "Y's_neighbours_Å": "H 1.01, H 1.01, B 1.39", "gap_at_Γ_eV": {"r²SCAN+rVV10": 5.5, "PBE0-D3(BJ)": 7.41}}, "atoms_about_M_at_the_top_Å": "B(M) 0.00 0.00 0.00; O -0.46 -1.31 0.10; O 1.40 0.11 0.10; N(Y) -0.72 0.95 -0.99; O(X) -0.68 0.79 1.27; H(H) -1.11 1.31 0.38; H -0.13 1.61 -1.48; H -1.42 0.56 -1.62; Si 2.53 -0.95 -0.27; Si -1.57 -2.27 -0.46; Si -0.08 1.61 2.54; O 1.43 1.19 2.88; O -0.06 3.15 2.10; O -1.06 1.33 3.81; O -2.78 3.11 1.34", "rates": {"25 °C": {"log10_prefactor_per_s": 15.5, "log10_rate_once_there_per_s": -14.4, "log10_rate_at_1_bar_per_s": -14.4, "its_range_over_the_methods": [-15.0, -12.7], "free_energy_of_reaction_eV": 0.5}, "400 °C": {"log10_prefactor_per_s": 14.1, "log10_rate_once_there_per_s": 0.9, "log10_rate_at_1_bar_per_s": -2.3, "its_range_over_the_methods": [-3.9, -1.9], "free_energy_of_reaction_eV": 1.07}, "900 °C": {"log10_prefactor_per_s": 13.8, "log10_rate_once_there_per_s": 6.2, "log10_rate_at_1_bar_per_s": 1.0, "its_range_over_the_methods": [0.0, 1.2], "free_energy_of_reaction_eV": 1.78}}}}, {"cell": 2, "atoms_M_and_X": [33, 71], "chosen_for": "a low top", "outcome": "The path has 3 saddles. With the rest of the film held, the reacting atoms have no unstable vibration at the top, so their softest stands in for it, and any rate is rougher.", "over_the_free_gas_and_the_bare_film_eV": {"before the top": {"r²SCAN+rVV10": -0.53, "r²SCAN": -0.26, "rev-vdW-DF2": -0.45, "PBE0-D3(BJ)": -0.52}, "top": {"r²SCAN+rVV10": 0.32, "r²SCAN": 0.64, "rev-vdW-DF2": 0.14, "PBE0-D3(BJ)": 0.46}, "products": {"r²SCAN+rVV10": 0.23, "r²SCAN": 0.52, "rev-vdW-DF2": 0.24, "PBE0-D3(BJ)": 0.33}}, "barrier_eV": {"r²SCAN+rVV10": 0.85, "r²SCAN": 0.9, "rev-vdW-DF2": 0.59, "PBE0-D3(BJ)": 0.99}, "r²SCAN+rVV10": {"zero-point_energies_to_add_eV": {"before the top": 0.18, "top": 0.16, "products": 0.13}, "each_step's_start,_saddle_and_end_over_the_path's_start,_at_the_search's_settings,_eV": [[0.0, 0.82, 0.72], [0.72, 0.76, 0.76], [0.76, 0.8, 0.79]], "bare_film": {"M's_neighbours_Å": "O 1.36, O 1.36, O 1.37", "X's_neighbours_Å": "B 1.37, Si 1.63", "angles_at_X_from_M_degrees": [144], "distances_Å": {"M–X": 1.37}, "Bader_charges": {"M": 2.44, "X": -1.63}, "gap_at_Γ_eV": {"r²SCAN+rVV10": 5.71, "PBE0-D3(BJ)": 7.73}}, "before the top": {"distances_Å": {"M–X": 1.44, "M–Y": 1.65, "Y–H": 1.03, "X–H": 2.49}, "Bader_charges": {"M": 2.43, "X": -1.62, "Y": -1.36, "H": 0.48}, "Y's_neighbours_Å": "H 1.02, H 1.02, H 1.03, B 1.65", "gap_at_Γ_eV": {"r²SCAN+rVV10": 5.66, "PBE0-D3(BJ)": 7.68}}, "top": {"distances_Å": {"M–X": 2.25, "M–Y": 1.56, "Y–H": 1.03, "X–H": 2.15}, "Bader_charges": {"M": 2.38, "X": -1.59, "Y": -1.46, "H": 0.52}, "other_bonds_changed": {"made": {"B–O(X)": 1}}, "gap_at_Γ_eV": {"r²SCAN+rVV10": 5.6, "PBE0-D3(BJ)": 7.62}}, "products": {"distances_Å": {"M–X": 2.97, "M–Y": 1.43, "Y–H": 1.63, "X–H": 1.0}, "Bader_charges": {"M": 2.38, "X": -1.49, "Y": -1.63, "H": 0.64}, "Y's_neighbours_Å": "H 1.01, H 1.01, B 1.43", "gap_at_Γ_eV": {"r²SCAN+rVV10": 5.7, "PBE0-D3(BJ)": 7.63}}, "atoms_about_M_at_the_top_Å": "B(M) 0.00 0.00 0.00; O -0.64 0.73 -0.92; O -0.68 -0.41 1.09; N(Y) 1.28 -0.74 -0.53; H(H) 1.99 -0.03 -0.78; H 1.07 -1.26 -1.39; H 1.71 -1.37 0.15; O(X) 1.59 1.39 0.78; Si -0.08 1.87 -1.95; Si -1.03 -1.65 2.04; O 1.09 2.66 -1.26; O 0.01 -3.20 -0.28; B 1.70 2.76 0.06; O 2.00 -0.61 2.52; Si 2.47 0.87 2.05; O 0.74 -1.48 -3.26; O 1.06 3.70 0.91; O 3.41 1.12 -1.87; O 2.67 -3.35 -0.16; O 4.02 0.69 1.59; O 3.08 3.13 -0.17; O 2.31 1.85 3.30; O 3.79 -1.36 -2.59", "rates": {"25 °C": {"log10_prefactor_per_s": 12.8, "log10_rate_once_there_per_s": -1.5, "log10_rate_at_1_bar_per_s": -3.3, "its_range_over_the_methods": [-8.8, -0.4], "free_energy_of_reaction_eV": 0.83}, "400 °C": {"log10_prefactor_per_s": 12.8, "log10_rate_once_there_per_s": 6.4, "log10_rate_at_1_bar_per_s": 0.7, "its_range_over_the_methods": [-1.7, 2.0], "free_energy_of_reaction_eV": 1.49}, "900 °C": {"log10_prefactor_per_s": 12.8, "log10_rate_once_there_per_s": 9.1, "log10_rate_at_1_bar_per_s": 2.3, "its_range_over_the_methods": [0.9, 3.0], "free_energy_of_reaction_eV": 2.32}}}}], "run_times": ["r²SCAN+rVV10 relaxation of the film alone, in VASP, 3 runs (113 atoms): 338 to 734 s each on 16 vCPUs (AMD EPYC, Intel Xeon).", "a search for the reaction's paths with the learned potential PET-MAD and D3(BJ), 3 runs (117 atoms): 2,307 to 3,136 s each on 8 vCPUs (AMD EPYC, Intel Xeon).", "r²SCAN+rVV10 search for the saddle and its two sides, in VASP, with the learned potential PET-MAD choosing the steps, 6 runs (117 atoms): 1,285 to 6,001 s each on 16 vCPUs (AMD EPYC, Intel Xeon).", "r²SCAN+rVV10 relaxation of the products, in VASP, with the learned potential PET-MAD choosing the steps, 6 runs (117 atoms): 242 to 392 s each on 16 vCPUs (AMD EPYC, Intel Xeon).", "single points in r²SCAN+rVV10, then rev-vdW-DF2, then r²SCAN, then PBE0-D3(BJ), in VASP, 20 runs (4 to 117 atoms): 165 to 2,481 s each on 16 vCPUs (AMD EPYC, Intel Xeon).", "r²SCAN+rVV10 vibrations of the reacting atoms, by finite differences, in VASP, 24 runs (113 to 117 atoms): 616 to 2,915 s each on 16 vCPUs (AMD EPYC, Intel Xeon).", "r²SCAN+rVV10 single points with no spin, opposed spins and as a triplet, in VASP, 12 runs (117 atoms): 741 to 4,184 s each on 16 vCPUs (AMD EPYC, Intel Xeon).", "r²SCAN+rVV10 relaxation of the film once the gas is taken out, in VASP, with the learned potential PET-MAD choosing the steps, 6 runs (113 atoms): 282 to 794 s each on 16 vCPUs (AMD EPYC, Intel Xeon).", "r²SCAN+rVV10 relaxation and vibrations of the free gas, in VASP (4 atoms): 650 s on 16 vCPUs (Intel Xeon)."]}